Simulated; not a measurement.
{"subject": "Diffusion of Ag along the coincidence interface of Rh(111) with N-terminated TiN(111)", "series": ["Solutes and the host's own atoms diffusing along the coincidence interface of Rh(111) with N-terminated TiN(111), in which the moving element changes", "Diffusion of Ag along interfaces of Rh (fcc), in which the liner or cap changes"], "method": "Plane-wave PAW r²SCAN, at a cutoff of 510 eV, with no spin–orbit coupling, zero-point energy, tunnelling or entropy. The periodic cell has 187 sites and one defect, 10.7 Å from its images. Its size is fixed, as are the atoms at its second interface, 12.7 Å away through the Rh and 9.0 Å on the other side. The perfect crystal's cell has 108 sites, and meshes that are about as dense. A learned potential proposed the defect's forms and the hops between them, some of several atoms at once, from 4.5 Å into the Rh, where heights are negative, to 1.0 Å beyond the interface. The guest wasn't tried on the sites of the TiN or inside that, where it may lie lower. An optimiser of ours then relaxed on r²SCAN's forces the forms that might be lowest, and the forms and saddles of the lowest routes, aiming at 0.03 eV/Å, on 4 k-points and with a Gaussian smearing of 0.25 eV. Those runs had no spin. It passed by those of the host's hops that the potential, corrected by the case's DFT results, put about 0.3 eV or more under their route's top. Hops in which atoms pass from site to site in a ring round the cell were left out. Each relaxed hop was traced from end to end, in steps that move no atom by more than about 1 Å, so a short one may have no points but its ends and its top. No frequencies were calculated. Each energy is a single point on 25 k-points, with a search for lower electronic states, extrapolated from a smearing of 0.15 eV. There the program solves a few k-points and interpolates to the rest, and the search's trials take a coarser mesh. The other methods are such single points on r²SCAN's deciding structures, on 25 k-points, scaled to their own volume of Rh: PBEsol (480 eV, lengths × 0.9943) and RPBE (480 eV, lengths × 1.0142). Lengths, charges and moments are r²SCAN's. A route is a chain of hops that carries Ag on without end, at least partly along the named direction, and its migration barrier is its highest point over that defect's lowest form. A guest and its vacancy or extra atom travel together, within about half the cell's width, so routes on which they part are left out. Each activation energy counts from the lowest state in its own cell, so where the interface binds the mover it can have a higher one than the crystal and still carry more. An activation energy adds the cost of forming that defect from the lowest state of Ag in the same cell, with the host's atoms taken from or given to the perfect crystal.", "known_errors": "In random cases without a gap, a second search, twice as hard and on another potential, changed the easiest direction's value by 0.03 eV on average (2% of the mean value), and by over 0.1 eV in 4 of 32, and the other direction's by 0.02 eV on average (1% of the mean value), and by over 0.1 eV in 3 of 32. In tests, mostly of metals' grain boundaries, a new search in a cell of about twice the area changed the easiest direction's value by 0.15 eV on average (8% of the mean value), and by over 0.1 eV in 7 of 12, and the other direction's by 0.13 eV on average (6% of the mean value), and by over 0.1 eV in 3 of 11. One ordered boundary or interface at 0 K isn't a real one, which is more disordered and has many routes.", "lab_check": "This sort missed its lab check, of activation energies along wires' interfaces. Differences between liners or caps were off by 0.39 eV, or 128% of their measured size. Real liners and caps are often amorphous, and ours are crystals.", "clean_interface": {"method": "r²SCAN", "surface_cells_of_wire_and_partner": [16, 13], "angle_between_their_shortest_lattice_vectors_deg": 13.9, "wire_strain_percent": 0, "partner_principal_strains_percent": [-0.4, -0.4], "wire_thickness_A": 12.7, "partner_thickness_A": 8.9, "wire_atoms_in_a_full_layer": 16, "wire_atoms_added_at_the_interface": 0, "wires_outer_layers": [{"atoms": 16, "spacing_from_the_partners_first_layer_A": 1.83}], "pairs_across_the_interface": {"Rh-N": {"shortest_A": 1.98, "within_2.56_A": {"pairs_per_nm2": 19.0, "mean_A": 2.12}}, "Rh-Ti": {"shortest_A": 2.86, "within_3.62_A": {"pairs_per_nm2": 33.0, "mean_A": 3.22}}}, "work_of_separation_J_m2": 2.13, "work_of_parting_one_layer_within_the_wire_J_m2": 4.41, "found_by": "learned potentials' searches over translations and the number of the wire's atoms, with the lowest forms relaxed in r²SCAN. The orientation and termination were chosen, and the interface was kept sharp."}, "in_the_perfect_crystal": [{"defect": "Ag on a site", "searched": {"PET-MAD": {"starts": 5, "forms": 1}, "r²SCAN": {"forms": 1}}, "forms": [{"form": "A", "Ag": {"neighbours_A": {"Rh": [2.73, 2.73, 2.73, 2.73, 2.73, 2.73, 2.73, 2.73, 2.73, 2.73, 2.73, 2.73]}, "next_atom_beyond_those_A": 3.79, "Voronoi_volume_A3": 14.4, "from_the_nearest_Rh_site_A": 0.0, "Bader_charge_e": 0.06}, "over_the_lowest_form_eV": {"r²SCAN": 0.0}}], "lowest_form_over_the_lowest_state_of_Ag_here_eV": {"r²SCAN": 0.0, "PBEsol": 0.0, "RPBE": 0.0}}, {"defect": "Ag in place of Rh, with one Rh vacancy", "searched": {"PET-MAD": {"starts": 20, "forms": 5, "paths": 14}, "r²SCAN": {"forms": 4, "paths": 2, "further_tops_looked_at": 2}}, "forms": [{"form": "A", "Ag": {"neighbours_A": {"Rh": [2.68, 2.68, 2.68, 2.68, 2.72, 2.72, 2.77, 2.77, 2.77, 2.77, 2.83]}, "next_atom_beyond_those_A": 3.67, "Voronoi_volume_A3": 15.7, "from_the_nearest_Rh_site_A": 0.12, "Bader_charge_e": 0.06}, "emptiest_Rh_site_before_it_was_emptied": {"neighbours_A": {"Rh": [2.69, 2.69, 2.69, 2.69, 2.69, 2.69, 2.69, 2.69, 2.69, 2.69, 2.69, 2.69]}, "next_atom_beyond_those_A": 3.8, "Voronoi_volume_A3": 13.7}, "nearest_atom_to_that_site_now_A": 2.57, "Ag_to_that_A": 2.57, "over_the_lowest_form_eV": {"r²SCAN": 0.0}}, {"form": "B", "Ag": {"neighbours_A": {"Rh": [2.72, 2.72, 2.72, 2.73, 2.73, 2.73, 2.73, 2.73, 2.74, 2.74, 2.74, 2.74]}, "next_atom_beyond_those_A": 3.78, "Voronoi_volume_A3": 14.4, "from_the_nearest_Rh_site_A": 0.01, "Bader_charge_e": 0.06}, "emptiest_Rh_site_before_it_was_emptied": {"neighbours_A": {"Rh": [2.69, 2.69, 2.69, 2.69, 2.69, 2.69, 2.69, 2.69, 2.69, 2.69, 2.69, 2.69]}, "next_atom_beyond_those_A": 3.8, "Voronoi_volume_A3": 13.7}, "nearest_atom_to_that_site_now_A": 2.61, "Ag_to_that_A": 4.64, "over_the_lowest_form_eV": {"r²SCAN": 0.13}}], "lowest_form_over_the_lowest_state_of_Ag_here_eV": {"r²SCAN": 1.62, "PBEsol": 1.85, "RPBE": 1.5}, "main_hops": [{"hop": 1, "between_forms": ["A", "A"], "atoms_that_move_A": [["Ag", 2.45]], "Ag_at_the_top": {"neighbours_A": {"Rh": [2.51, 2.51, 2.51, 2.52, 2.96, 2.96, 2.96, 2.96]}, "next_atom_beyond_those_A": 3.52, "Voronoi_volume_A3": 17.8, "Bader_charge_e": 0.12}, "top_over_its_two_ends_eV": {"r²SCAN": [1.04, 1.04]}, "top_over_the_lowest_form_eV": {"r²SCAN": 1.04}}, {"hop": 2, "between_forms": ["A", "B"], "atoms_that_move_A": [["Rh", 2.57]], "Rh_at_the_top": {"neighbours_A": {"Rh": [2.45, 2.46, 2.46, 2.47, 2.88, 2.92, 2.92, 2.92]}, "next_atom_beyond_those_A": 3.43, "Voronoi_volume_A3": 17.2, "Bader_charge_e": 0.07}, "top_over_its_two_ends_eV": {"r²SCAN": [1.83, 1.7]}, "top_over_the_lowest_form_eV": {"r²SCAN": 1.83}}], "lowest_route_in_any_direction": {"hops_in_a_repeat": 7, "repeat_A": 2.69, "highest_hop": 2, "migration_barrier_eV": {"r²SCAN": 1.83, "PBEsol": 1.98, "RPBE": 1.7}}}, {"defect": "Ag as an interstitial, or on a site beside an interstitial Rh atom", "not_calculated": "The learned potential put this defect's forms, and any routes that it found, over 1 eV above another's."}], "at_the_interface": [{"defect": "Ag on a site", "searched": {"PET-MAD": {"starts": 28, "forms": 12}, "r²SCAN": {"forms": 6}}, "forms": [{"form": "A", "Ag": {"height_A": -0.94, "neighbours_A": {"N": [2.35, 2.68, 2.7], "Rh": [2.66, 2.67, 2.69, 2.71, 2.71, 2.72, 2.76, 2.78, 2.78]}, "next_atom_beyond_those_A": 3.19, "Voronoi_volume_A3": 13.7, "from_the_nearest_Rh_site_A": 0.16, "Bader_charge_e": 0.24}, "over_the_lowest_form_eV": {"r²SCAN": 0.0}}, {"form": "B", "Ag": {"height_A": -0.92, "neighbours_A": {"N": [2.3, 2.64, 2.69], "Rh": [2.65, 2.7, 2.7, 2.71, 2.73, 2.74, 2.75, 2.81, 2.82], "Ti": [2.89]}, "next_atom_beyond_those_A": 3.7, "Voronoi_volume_A3": 13.6, "from_the_nearest_Rh_site_A": 0.09, "Bader_charge_e": 0.25}, "over_the_lowest_form_eV": {"r²SCAN": 0.09}}], "lowest_form_over_the_lowest_state_of_Ag_here_eV": {"r²SCAN": 0.0, "PBEsol": 0.0, "RPBE": 0.0}}, {"defect": "Ag in place of Rh, with one Rh vacancy", "searched": {"PET-MAD": {"starts": 292, "forms": 265, "paths": 253}, "r²SCAN": {"forms": 30, "paths": 21, "further_tops_looked_at": 8}}, "forms": [{"form": "A", "Ag": {"height_A": -0.92, "neighbours_A": {"N": [2.37, 2.38], "Rh": [2.6, 2.65, 2.7, 2.7, 2.7, 2.76, 2.78], "Ti": [2.91]}, "next_atom_beyond_those_A": 2.97, "Voronoi_volume_A3": 14.6, "from_the_nearest_Rh_site_A": 0.07, "Bader_charge_e": 0.27}, "emptiest_Rh_site_before_it_was_emptied": {"height_A": -0.93, "neighbours_A": {"N": [2.14]}, "next_atom_beyond_those_A": 2.58, "Voronoi_volume_A3": 13.0}, "nearest_atom_to_that_site_now_A": 2.19, "Ag_to_that_A": 2.77, "over_the_lowest_form_eV": {"r²SCAN": 0.0}}, {"form": "B", "Ag": {"height_A": -0.93, "neighbours_A": {"N": [2.23, 2.74, 2.77], "Rh": [2.66, 2.67, 2.67, 2.72, 2.75, 2.75, 2.82, 2.83], "Ti": [3.15, 3.16]}, "next_atom_beyond_those_A": 3.61, "Voronoi_volume_A3": 14.8, "from_the_nearest_Rh_site_A": 0.04, "Bader_charge_e": 0.26}, "emptiest_Rh_site_before_it_was_emptied": {"height_A": -0.93, "neighbours_A": {"N": [2.14]}, "next_atom_beyond_those_A": 2.58, "Voronoi_volume_A3": 13.0}, "nearest_atom_to_that_site_now_A": 2.18, "Ag_to_that_A": 2.68, "over_the_lowest_form_eV": {"r²SCAN": 0.02}}, {"form": "C", "Ag": {"height_A": -0.91, "neighbours_A": {"N": [2.32, 2.58, 2.71], "Rh": [2.66, 2.67, 2.7, 2.72, 2.73, 2.73, 2.79, 2.8, 2.84], "Ti": [2.88]}, "next_atom_beyond_those_A": 3.65, "Voronoi_volume_A3": 13.6, "from_the_nearest_Rh_site_A": 0.14, "Bader_charge_e": 0.26}, "emptiest_Rh_site_before_it_was_emptied": {"height_A": -0.93, "neighbours_A": {"N": [2.14]}, "next_atom_beyond_those_A": 2.58, "Voronoi_volume_A3": 13.0}, "nearest_atom_to_that_site_now_A": 2.18, "Ag_to_that_A": 4.84, "over_the_lowest_form_eV": {"r²SCAN": 0.05}}, {"form": "D", "Ag": {"height_A": -0.91, "neighbours_A": {"N": [2.16]}, "next_atom_beyond_those_A": 2.67, "Voronoi_volume_A3": 14.7, "from_the_nearest_Rh_site_A": 0.23, "Bader_charge_e": 0.25}, "emptiest_Rh_site_before_it_was_emptied": {"height_A": -0.93, "neighbours_A": {"N": [2.14]}, "next_atom_beyond_those_A": 2.58, "Voronoi_volume_A3": 13.0}, "nearest_atom_to_that_site_now_A": 2.2, "Ag_to_that_A": 2.53, "over_the_lowest_form_eV": {"r²SCAN": 0.26}}, {"form": "E", "Ag": {"height_A": -0.94, "neighbours_A": {"N": [2.11]}, "next_atom_beyond_those_A": 2.66, "Voronoi_volume_A3": 14.9, "from_the_nearest_Rh_site_A": 0.05, "Bader_charge_e": 0.24}, "emptiest_Rh_site_before_it_was_emptied": {"height_A": -0.86, "neighbours_A": {"N": [2.24, 2.27]}, "next_atom_beyond_those_A": 2.58, "Voronoi_volume_A3": 12.8}, "nearest_atom_to_that_site_now_A": 2.27, "Ag_to_that_A": 2.69, "over_the_lowest_form_eV": {"r²SCAN": 0.54}}, {"form": "F", "Ag": {"height_A": -0.92, "neighbours_A": {"N": [2.25, 2.55], "Rh": [2.62, 2.67, 2.7, 2.7, 2.71, 2.76, 2.78, 2.85], "Ti": [2.99]}, "next_atom_beyond_those_A": 3.06, "Voronoi_volume_A3": 14.4, "from_the_nearest_Rh_site_A": 0.22, "Bader_charge_e": 0.26}, "emptiest_Rh_site_before_it_was_emptied": {"height_A": -0.93, "neighbours_A": {"N": [2.0]}, "next_atom_beyond_those_A": 2.64, "Voronoi_volume_A3": 13.1}, "nearest_atom_to_that_site_now_A": 1.97, "Ag_to_that_A": 2.57, "over_the_lowest_form_eV": {"r²SCAN": 0.99}}], "lowest_form_over_the_lowest_state_of_Ag_here_eV": {"r²SCAN": 0.37, "PBEsol": 0.64, "RPBE": 0.25}, "main_hops": [{"hop": 1, "between_forms": ["F", "E"], "atoms_that_move_A": [["Ag", 2.52]], "Ag_at_the_top": {"height_A": -0.85, "neighbours_A": {"N": [2.17, 2.61], "Rh": [2.53, 2.57, 2.6]}, "next_atom_beyond_those_A": 2.95, "Voronoi_volume_A3": 16.5, "Bader_charge_e": 0.34}, "top_over_its_two_ends_eV": {"r²SCAN": [0.5, 0.96]}, "top_over_the_lowest_form_eV": {"r²SCAN": 1.49}}, {"hop": 2, "between_forms": ["one that isn't listed", "one that isn't listed"], "atoms_that_move_A": [["Rh", 2.54]], "Rh_at_the_top": {"height_A": -0.99, "neighbours_A": {"N": [1.98]}, "next_atom_beyond_those_A": 2.44, "Voronoi_volume_A3": 16.3, "Bader_charge_e": 0.24}, "top_over_the_lowest_form_eV": {"r²SCAN": 1.56}}, {"hop": 3, "between_forms": ["F", "one that isn't listed"], "atoms_that_move_A": [["Rh", 2.37]], "Rh_at_the_top": {"height_A": -0.97, "neighbours_A": {"N": [1.98]}, "next_atom_beyond_those_A": 2.41, "Voronoi_volume_A3": 15.8, "Bader_charge_e": 0.26}, "top_over_the_lowest_form_eV": {"r²SCAN": 1.59}}, {"hop": 4, "between_forms": ["one that isn't listed", "one that isn't listed"], "atoms_that_move_A": [["Rh", 2.76]], "Rh_at_the_top": {"height_A": -0.99, "neighbours_A": {"N": [2.02], "Rh": [2.39, 2.52, 2.7, 2.8], "Ag": [2.65]}, "next_atom_beyond_those_A": 3.09, "Voronoi_volume_A3": 16.1, "Bader_charge_e": 0.24}, "top_over_the_lowest_form_eV": {"r²SCAN": 1.6}}, {"hop": 5, "between_forms": ["D", "E"], "atoms_that_move_A": [["Rh", 2.31]], "Rh_at_the_top": {"height_A": -0.99, "neighbours_A": {"N": [1.95]}, "next_atom_beyond_those_A": 2.41, "Voronoi_volume_A3": 16.4, "Bader_charge_e": 0.25}, "top_over_its_two_ends_eV": {"r²SCAN": [1.36, 1.08]}, "top_over_the_lowest_form_eV": {"r²SCAN": 1.62}}], "lowest_route_along_[-101]": {"hops_in_a_repeat": 25, "repeat_A": {"[-101]": 5.38, "[1-21]": 9.31}, "highest_hop": 5, "migration_barrier_eV": {"r²SCAN": 1.62, "PBEsol": 1.95, "RPBE": 1.47}}, "lowest_route_along_[1-21]": {"hops_in_a_repeat": 25, "repeat_A": {"[-101]": 5.38, "[1-21]": 9.31}, "highest_hop": 5, "migration_barrier_eV": {"r²SCAN": 1.62, "PBEsol": 1.95, "RPBE": 1.47}}}, {"defect": "Ag as an interstitial, or on a site beside an interstitial Rh atom", "not_calculated": "The learned potential put this defect's forms, and any routes that it found, over 1 eV above another's."}], "result": {"in the perfect crystal": {"carried_in_r²SCAN_by": "Ag in place of Rh, with one Rh vacancy", "activation_energy_eV": {"r²SCAN": 3.45, "PBEsol": 3.82, "RPBE": 3.2}}, "along [-101]": {"carried_in_r²SCAN_by": "Ag in place of Rh, with one Rh vacancy", "activation_energy_eV": {"r²SCAN": 1.99, "PBEsol": 2.59, "RPBE": 1.72}}, "along [1-21]": {"carried_in_r²SCAN_by": "Ag in place of Rh, with one Rh vacancy", "activation_energy_eV": {"r²SCAN": 1.99, "PBEsol": 2.59, "RPBE": 1.72}}, "segregation_energy_eV_negative_if_bound": {"r²SCAN": -0.49, "PBEsol": -0.41, "RPBE": -0.45}, "easiest_top_over_the_lowest_state_in_the_perfect_crystal_eV": {"r²SCAN": 1.5, "PBEsol": 2.18, "RPBE": 1.27}, "easiest_direction_less_the_perfect_crystal_eV": {"r²SCAN": -1.46, "PBEsol": -1.23, "RPBE": -1.48}, "agreement": "The methods agree on the sign. In r²SCAN, PBEsol and RPBE the activation energy is lower along the interface. They span 0.25 eV, or 17% of the largest.", "with_the_segregation_energy_counted": {"about": "That difference plus the segregation energy is the change in the activation energy of the flux of Ag, while it's dilute and in equilibrium with the perfect crystal. A strongly bound one soon fills its sites, and then gains less.", "easiest_direction_less_the_perfect_crystal_eV": {"r²SCAN": -1.95, "PBEsol": -1.65, "RPBE": -1.94}, "agreement": "The methods agree on the sign. In r²SCAN, PBEsol and RPBE that flux has a lower activation energy along the interface. They span 0.30 eV, or 15% of the largest."}, "log10_rates": {"about": "The common logarithm of (kT/h) exp(−E/kT), per second, with that activation energy as E. The prefactor is assumed, and entropies and correlation are left out, so it may be off by a few powers of ten.", "at_100_C": {"easiest direction": {"r²SCAN": -14.0, "PBEsol": -22.1, "RPBE": -10.3, "spread": 11.8}, "perfect crystal": {"r²SCAN": -33.7, "PBEsol": -38.7, "RPBE": -30.3, "spread": 8.4}}, "at_400_C": {"easiest direction": {"r²SCAN": -1.8, "PBEsol": -6.2, "RPBE": 0.3, "spread": 6.5}, "perfect crystal": {"r²SCAN": -12.7, "PBEsol": -15.5, "RPBE": -10.8, "spread": 4.7}}}}, "structures": {"of": "Ag in place of Rh, with one Rh vacancy, at the interface, relaxed in r²SCAN", "cell_A": [[10.7495, 0.0, 0.0], [-5.3747, 9.3093, 0.0], [-5.3747, 3.1031, 21.6533]], "interface_at_z_A": 10.83, "symbols": "Ti Ti Ti Ti Ti Ti Ti Ti Ti Ti Ti Ti Ti N N N N N N N N N N N N N Rh Rh Rh Rh Rh Rh Rh Rh Rh Rh Rh Rh Rh Rh Rh Rh N N N N N N N N N N N N N Ti Ti Ti Ti Ti Ti Ti Ti Ti Ti Ti Ti Ti N N N N N N N N N N N N N Ti Ti Ti Ti Ti Ti Ti Ti Ti Ti Ti Ti Ti N N N N N N N N N N N N N Rh Rh Rh Rh Rh Rh Rh Rh Rh Rh Rh Rh Rh Rh Rh Rh Rh Rh Rh Rh Rh Rh Rh Rh Rh Rh Rh Rh Rh Rh Rh Rh Rh Rh Rh Rh Rh Rh Rh Rh Rh Rh Rh Rh Rh Rh Rh Rh Rh Rh Rh Rh Rh Rh Rh Rh Rh Rh Rh Rh Rh Rh Rh Rh Rh Rh Rh Rh Rh Rh Rh Rh Rh Rh Rh Rh Rh Rh Ag", "lowest_form_A": [[-1.63, 6.72, 17.83], [-3.73, 8.83, 17.93], [-4.52, 5.94, 17.79], [-5.84, 10.97, 17.79], [-6.61, 8.07, 17.83], [3.3, 5.22, 17.79], [-2.48, 3.81, 17.78], [-8.7, 10.27, 17.78], [1.26, 7.42, 17.79], [0.38, 4.55, 17.79], [5.37, 3.11, 17.78], [-0.82, 9.6, 17.79], [-2.95, 11.71, 17.83], [-3.28, 7.12, 18.84], [-5.44, 9.3, 18.84], [-6.2, 6.38, 18.72], [-7.46, 11.47, 18.85], [2.49, 8.59, 18.72], [1.65, 5.73, 18.67], [-4.15, 4.29, 18.85], [0.42, 10.74, 18.85], [-0.37, 7.92, 18.72], [-1.25, 5.03, 18.72], [3.7, 3.57, 18.72], [-2.47, 10.08, 18.84], [0.76, 2.89, 18.72], [-5.03, 3.46, 20.6], [-6.44, 5.83, 20.63], [-7.84, 8.12, 20.63], [-9.17, 10.39, 20.6], [-2.36, 3.34, 20.6], [-3.79, 5.76, 20.55], [-5.13, 8.16, 20.62], [-6.36, 10.42, 20.55], [0.4, 3.37, 20.63], [-1.06, 5.63, 20.63], [-2.45, 7.96, 20.62], [-3.61, 10.38, 20.62], [3.08, 3.44, 20.63], [1.65, 5.73, 20.65], [0.23, 7.99, 20.63], [-1.03, 10.32, 20.55], [-2.0, 2.18, 11.68], [-4.11, 4.38, 11.69], [0.45, 10.76, 11.69], [4.56, 6.46, 11.78], [3.71, 3.57, 11.75], [-2.52, 10.06, 11.74], [2.54, 8.6, 11.79], [1.66, 5.74, 11.84], [0.82, 2.89, 11.8], [-5.37, 9.32, 11.67], [-0.39, 7.93, 11.79], [-1.23, 5.1, 11.82], [-3.3, 7.23, 11.73], [-0.83, 3.42, 12.7], [-2.91, 5.57, 12.72], [7.05, 2.69, 12.59], [-4.96, 7.68, 12.75], [4.96, 4.77, 12.65], [4.15, 1.91, 12.7], [-6.98, 9.83, 12.74], [2.92, 6.93, 12.73], [2.07, 4.06, 12.72], [-4.13, 10.52, 12.75], [0.88, 9.11, 12.67], [0.02, 6.27, 12.73], [-2.06, 8.4, 12.74], [-2.48, 3.84, 14.04], [-4.53, 6.0, 14.06], [5.39, 3.12, 14.02], [-6.6, 8.13, 14.07], [3.32, 5.26, 14.07], [2.48, 2.4, 14.07], [2.08, 10.29, 14.03], [1.25, 7.42, 14.08], [0.42, 4.56, 14.08], [-5.79, 10.99, 14.07], [-0.82, 9.58, 14.06], [-1.65, 6.72, 14.08], [-3.72, 8.86, 14.08], [-1.26, 5.04, 15.26], [-3.3, 7.2, 15.3], [-4.13, 4.3, 15.23], [-5.37, 9.31, 15.3], [-6.18, 6.44, 15.26], [3.73, 3.57, 15.25], [-7.45, 11.48, 15.24], [2.51, 8.62, 15.26], [1.66, 5.74, 15.26], [0.8, 2.87, 15.26], [0.44, 10.76, 15.23], [-0.41, 7.92, 15.26], [-2.49, 10.05, 15.29], [-2.9, 5.5, 16.47], [-4.96, 7.65, 16.5], [4.97, 4.78, 16.45], [-7.04, 9.81, 16.47], [2.9, 6.93, 16.43], [2.07, 4.06, 16.43], [-3.72, 2.64, 16.46], [0.83, 9.1, 16.45], [-0.0, 6.22, 16.43], [-0.84, 3.35, 16.45], [-1.23, 11.23, 16.46], [-2.07, 8.37, 16.5], [-4.14, 10.5, 16.5], [-3.74, 8.82, 1.16], [0.28, 1.84, 1.14], [-1.08, 4.2, 1.15], [-2.41, 6.51, 1.14], [-1.04, 8.82, 1.14], [2.96, 1.81, 1.14], [1.6, 4.15, 1.14], [0.29, 6.53, 1.14], [1.67, 8.82, 1.16], [5.67, 1.83, 1.16], [4.31, 4.13, 1.15], [3.01, 6.46, 1.14], [4.35, 8.82, 1.14], [8.36, 1.84, 1.16], [7.0, 4.16, 1.16], [5.67, 6.47, 1.14], [-2.41, 8.03, 3.33], [1.62, 1.05, 3.33], [0.29, 3.38, 3.33], [-1.06, 5.71, 3.35], [0.28, 8.03, 3.34], [4.31, 1.05, 3.33], [2.96, 3.38, 3.33], [1.63, 5.7, 3.34], [2.98, 8.02, 3.34], [7.0, 1.04, 3.34], [5.65, 3.38, 3.34], [4.31, 5.71, 3.33], [-5.09, 8.03, 3.33], [-1.06, 1.04, 3.34], [-2.4, 3.38, 3.34], [-3.75, 5.71, 3.34], [-1.08, 7.24, 5.52], [-2.42, 9.57, 5.54], [1.61, 2.59, 5.52], [0.26, 4.91, 5.52], [1.62, 7.25, 5.53], [0.27, 9.57, 5.51], [4.31, 2.59, 5.53], [2.97, 4.92, 5.52], [4.31, 7.24, 5.54], [2.96, 9.57, 5.54], [7.0, 2.59, 5.53], [5.66, 4.91, 5.54], [-3.76, 7.24, 5.55], [-5.1, 9.57, 5.54], [-1.07, 2.58, 5.52], [-2.42, 4.91, 5.53], [0.25, 6.45, 7.7], [-1.11, 8.77, 7.7], [2.94, 1.85, 7.69], [1.61, 4.14, 7.7], [2.95, 6.46, 7.71], [1.56, 8.78, 7.72], [5.66, 1.83, 7.68], [4.32, 4.15, 7.74], [5.66, 6.46, 7.75], [4.29, 8.78, 7.73], [8.33, 1.77, 7.74], [-3.76, 4.11, 7.76], [-2.43, 6.42, 7.74], [-3.75, 8.79, 7.72], [0.29, 1.78, 7.73], [-1.06, 4.1, 7.71], [1.59, 5.69, 9.86], [0.17, 7.94, 9.88], [2.99, 3.48, 9.87], [4.31, 5.79, 9.9], [2.86, 8.04, 9.89], [1.54, 10.34, 9.9], [-3.81, 5.45, 9.96], [-5.14, 8.06, 9.92], [-6.49, 10.31, 9.95], [-2.4, 3.24, 9.91], [-1.1, 5.58, 9.88], [-2.53, 7.85, 9.94], [-3.7, 10.31, 9.95], [0.34, 3.3, 9.89], [-1.06, 10.43, 9.9]], "top_of_the_easiest_route_A": [[-1.63, 6.72, 17.83], [-3.73, 8.83, 17.93], [-4.52, 5.94, 17.79], [-5.84, 10.97, 17.79], [-6.61, 8.07, 17.83], [3.3, 5.22, 17.79], [-2.48, 3.81, 17.78], [-8.7, 10.27, 17.78], [1.26, 7.42, 17.79], [0.38, 4.55, 17.79], [5.37, 3.11, 17.78], [-0.82, 9.6, 17.79], [-2.95, 11.71, 17.83], [-3.28, 7.12, 18.84], [-5.44, 9.3, 18.84], [-6.2, 6.38, 18.72], [-7.46, 11.47, 18.85], [2.49, 8.59, 18.72], [1.65, 5.73, 18.67], [-4.15, 4.29, 18.85], [0.42, 10.74, 18.85], [-0.37, 7.92, 18.72], [-1.25, 5.03, 18.72], [3.7, 3.57, 18.72], [-2.47, 10.08, 18.84], [0.76, 2.89, 18.72], [-5.03, 3.46, 20.6], [-6.44, 5.83, 20.63], [-7.84, 8.12, 20.63], [-9.17, 10.39, 20.6], [-2.36, 3.34, 20.6], [-3.79, 5.76, 20.55], [-5.13, 8.16, 20.62], [-6.36, 10.42, 20.55], [0.4, 3.37, 20.63], [-1.06, 5.63, 20.63], [-2.45, 7.96, 20.62], [-3.61, 10.38, 20.62], [3.08, 3.44, 20.63], [1.65, 5.73, 20.65], [0.23, 7.99, 20.63], [-1.03, 10.32, 20.55], [-2.08, 2.13, 11.65], [-4.2, 4.32, 11.71], [0.37, 10.7, 11.77], [4.52, 6.41, 11.8], [3.65, 3.54, 11.8], [-2.56, 9.99, 11.72], [2.47, 8.57, 11.77], [1.62, 5.73, 11.84], [0.78, 2.87, 11.8], [-5.4, 9.29, 11.67], [-0.47, 7.89, 11.9], [-1.28, 5.06, 11.81], [-3.33, 7.16, 11.68], [-0.89, 3.37, 12.67], [-2.96, 5.51, 12.74], [7.0, 2.62, 12.63], [-5.0, 7.63, 12.73], [4.9, 4.73, 12.7], [4.07, 1.84, 12.67], [-7.04, 9.79, 12.69], [2.88, 6.92, 12.72], [2.01, 4.04, 12.72], [-4.18, 10.49, 12.72], [0.82, 9.06, 12.73], [-0.04, 6.22, 12.75], [-2.12, 8.35, 12.76], [-2.51, 3.81, 14.03], [-4.57, 5.97, 14.06], [5.35, 3.09, 14.04], [-6.63, 8.11, 14.06], [3.28, 5.24, 14.08], [2.44, 2.37, 14.07], [2.04, 10.26, 14.04], [1.22, 7.4, 14.1], [0.38, 4.53, 14.08], [-5.82, 10.96, 14.05], [-0.88, 9.56, 14.08], [-1.7, 6.68, 14.09], [-3.76, 8.82, 14.08], [-1.29, 5.01, 15.26], [-3.33, 7.17, 15.3], [-4.16, 4.28, 15.24], [-5.4, 9.29, 15.29], [-6.2, 6.42, 15.26], [3.7, 3.55, 15.26], [-7.48, 11.46, 15.23], [2.48, 8.6, 15.26], [1.64, 5.72, 15.26], [0.78, 2.85, 15.26], [0.4, 10.75, 15.24], [-0.44, 7.89, 15.28], [-2.52, 10.02, 15.29], [-2.92, 5.48, 16.47], [-4.97, 7.64, 16.5], [4.95, 4.76, 16.45], [-7.05, 9.79, 16.47], [2.88, 6.92, 16.44], [2.04, 4.05, 16.43], [-3.74, 2.62, 16.46], [0.81, 9.08, 16.45], [-0.02, 6.21, 16.44], [-0.86, 3.33, 16.45], [-1.25, 11.22, 16.47], [-2.1, 8.36, 16.5], [-4.16, 10.49, 16.5], [-3.71, 8.84, 1.16], [0.31, 1.86, 1.14], [-1.04, 4.22, 1.15], [-2.38, 6.54, 1.14], [-1.01, 8.85, 1.14], [2.99, 1.83, 1.13], [1.62, 4.17, 1.14], [0.32, 6.55, 1.13], [1.7, 8.85, 1.15], [5.7, 1.85, 1.15], [4.33, 4.15, 1.15], [3.04, 6.49, 1.13], [4.38, 8.84, 1.14], [8.39, 1.86, 1.16], [7.03, 4.18, 1.16], [5.69, 6.49, 1.14], [-2.35, 8.06, 3.32], [1.68, 1.08, 3.33], [0.34, 3.4, 3.34], [-1.01, 5.75, 3.34], [0.33, 8.07, 3.32], [4.36, 1.09, 3.32], [3.01, 3.42, 3.32], [1.67, 5.74, 3.33], [3.02, 8.06, 3.33], [7.05, 1.08, 3.33], [5.7, 3.42, 3.32], [4.36, 5.74, 3.32], [-5.04, 8.06, 3.33], [-1.01, 1.07, 3.33], [-2.35, 3.42, 3.34], [-3.69, 5.75, 3.33], [-1.0, 7.31, 5.54], [-2.34, 9.62, 5.52], [1.69, 2.62, 5.52], [0.34, 4.95, 5.52], [1.68, 7.31, 5.52], [0.34, 9.64, 5.51], [4.37, 2.65, 5.49], [3.03, 4.97, 5.52], [4.38, 7.3, 5.53], [3.02, 9.62, 5.54], [7.07, 2.65, 5.5], [5.72, 4.98, 5.51], [-3.68, 7.3, 5.54], [-5.02, 9.61, 5.53], [-1.0, 2.62, 5.52], [-2.34, 4.97, 5.54], [0.36, 6.47, 7.67], [-0.99, 8.91, 7.76], [3.07, 1.88, 7.7], [1.71, 4.17, 7.7], [3.01, 6.54, 7.71], [1.65, 8.9, 7.73], [5.72, 1.99, 7.61], [4.39, 4.25, 7.69], [5.75, 6.56, 7.72], [4.36, 8.85, 7.72], [8.41, 1.83, 7.72], [-3.62, 4.24, 7.73], [-2.29, 6.53, 7.74], [-3.64, 8.86, 7.72], [0.38, 1.82, 7.72], [-0.97, 4.13, 7.71], [1.76, 5.62, 9.86], [0.38, 10.38, 9.84], [3.19, 3.39, 9.87], [4.39, 5.86, 9.88], [2.99, 8.13, 9.87], [5.8, 3.62, 9.9], [-3.62, 5.78, 9.93], [-5.03, 8.17, 9.91], [-6.41, 10.36, 9.92], [-2.36, 3.23, 9.88], [-1.02, 5.51, 9.89], [-2.37, 8.03, 9.93], [-3.45, 10.39, 9.91], [0.45, 3.3, 9.88], [0.31, 7.83, 9.94]]}, "run_times": ["search for forms and paths on the learned potential PET-MAD, 18 runs (107 to 187 atoms): 2 to 3,714 s each on 8 vCPUs (AMD EPYC, Intel Xeon).", "search for forms and paths on the learned potential PET-MAD, 2 runs (186 to 188 atoms): 3,405 to 10,099 s each on 16 vCPUs (AMD EPYC).", "force constants on the learned potential PET-MAD, from which DFT's optimiser starts, 19 runs (186 to 187 atoms): 67 to 415 s each on 8 vCPUs (AMD EPYC, Intel Xeon).", "r²SCAN relaxations of forms, paths and saddles in the DFT code, 20 runs (186 to 187 atoms): 20 to 177 s each on one H100.", "r²SCAN single point, with a search for lower electronic states, in the DFT code, 19 runs (107 to 187 atoms): 38 to 99 s each on one H100.", "PBEsol stresses of the perfect crystal, for its lattice, in the DFT code (1 atoms): 6 s on 16 vCPUs (AMD EPYC).", "PBEsol single point, with a search for lower electronic states, in the DFT code, 8 runs (107 to 187 atoms): 22 to 59 s each on one H100.", "RPBE stresses of the perfect crystal, for its lattice, in the DFT code (1 atoms): 5 s on 16 vCPUs (AMD EPYC).", "RPBE single point, with a search for lower electronic states, in the DFT code, 8 runs (107 to 187 atoms): 23 to 50 s each on one H100.", "r²SCAN single point, with a search for lower electronic states, in the DFT code (187 atoms): 118 s on one H200.", "PBEsol single point, with a search for lower electronic states, in the DFT code, 2 runs (108 to 187 atoms): 21 to 64 s each on one H200.", "RPBE single point, with a search for lower electronic states, in the DFT code, 2 runs (108 to 187 atoms): 22 to 79 s each on one H200.", "r²SCAN relaxations of forms, paths and saddles in the DFT code, 6 runs (107 to 108 atoms): 272 to 571 s each on 8 vCPUs (AMD EPYC 9755)."]}